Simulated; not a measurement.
{"formula": "Na2S", "space_group": "Fm-3m", "property": "relaxed structure and ground state", "method": {"name": "rev-vdW-DF2", "program": "VASP 6.6.1", "in_general": "The crystal is relaxed with density functional theory in VASP, a plane-wave PAW code, using rev-vdW-DF2, a nonlocal van der Waals functional, with spin. DFT starts from a learned potential's guess (PET-MAD or PET-OMat) where that lies near the starting structure, and from the starting structure too where the guess goes far. A few collinear magnetic orders are tried wherever a moment survives, and the relaxation keeps the starting symmetry unless such an order lowers it. All this is at 0 K, for perfectly ordered crystals, without zero-point energy, spin–orbit coupling or a Hubbard U. VASP gives the energies, forces and stresses, and our own optimiser moves the atoms and the cell, with the stress corrected for the finite cutoff."}, "structure": {"cell": {"a": 6.525}, "sites": [["Na", "8c", 0.25, 0.25, 0.25], ["S", "4a", 0, 0, 0]], "relaxed_in": "rev-vdW-DF2", "starting_structure": "a measured one from the Crystallography Open Database", "before_relaxation": {"space_group": "Fm-3m", "cell": {"a": 6.547}, "sites": [["Na", "8c", 0.25, 0.25, 0.25], ["S", "4a", 0, 0, 0]]}}, "values": {"volume_Å3_per_atom": 23.15, "density_g_per_cm3": 1.87, "formation_energy_eV_per_atom": -1.14, "band_gap_eV": 2.43, "least_direct_gap_eV": 2.43, "magnetic_order": "none"}, "measured": ["Measured at an unlisted temperature: a = 6.547 Å (Bonneau et al., Inorganic Chemistry 31, 2127, 1992; COD 4344366). The relaxed volume is 1.0% smaller."], "notes_on_the_results": {"notes": ["Relaxed Na₂S: space group Fm-3m, 3 atoms in the primitive cell, 23.15 Å³ per atom, 1.87 g/cm³", "Neighbours: Na has 4 S at 2.83 Å [NaS₄ tetrahedron]. S has 8 Na at 2.83 Å [SNa₈ cube]. The shortest Na–Na distance is 3.26 Å.", "Formation energy: −1.140 eV per atom, from bcc Na (space group Im-3m) and orthorhombic S₈ (space group Fddd).", "Magnetism: no moments survive from a start with parallel spins.", "Band gap (rev-vdW-DF2): 2.43 eV, direct, at Γ."]}, "run_times": {"this_calculation": ["VASP, rev-vdW-DF2 single point, 2 runs (3 atoms): 9 s (4×4×4 k-mesh, spin-polarised, light settings) and 15 s (7×7×7 k-mesh) on 16 vCPUs.", "The learned potential PET-OMat, finite-difference Hessian to precondition DFT's relaxation (3 atoms): 13 s on 4 vCPUs (AMD EPYC).", "VASP, rev-vdW-DF2 relaxation (3 atoms, 4×4×4 k-mesh, 3 steps): 36 s on 16 vCPUs (AMD EPYC).", "VASP, rev-vdW-DF2 single point with band energies (3 atoms, 5×5×5 k-mesh, bands at 56 k-points): 24 s on 16 vCPUs (AMD EPYC).", "Together these used 23 vCPU-minutes."]}}